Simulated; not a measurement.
{"formula": "RaTe2O6", "space_group": "Cmcm", "property": "relaxed structure and formation energy", "method": {"name": "r²SCAN", "program": "our DFT code", "known_error": "On oxides and halides in our tests, it missed measured formation enthalpies by 0.07 eV per atom and volumes by 1% on average."}, "notes": ["A learned potential took the relaxation's first steps, and DFT finished it. No distortion of lower symmetry was looked for, except any that an order of spins or orbitals brings, so the crystal may be unstable against one.", "The values with spin–orbit coupling rest on a further run, with no atom moved. All the others leave it out. In our tests on six compounds, our DFT code and VASP differed by 0.01 eV per atom on average in the coupling's effect on the formation energy.", "The hull is built from a list of measured and predicted phases of these elements, in the same method. Most of those were relaxed by a learned potential and then loosely by DFT, which in a few left the potential's cell as it was.", "A label such as Te1 counts that element's sites, in the structure's order.", "The formation energy is relative to bcc Ra, trigonal Te and O₂ molecules.", "Our list of phases has no other structure of this formula, so none was compared.", "Nearly all the compounds of Ra from which the hull is built are copies of like elements' compounds, so a missing competing phase is likelier than usual.", "Radium has no stable isotope, so this crystal is radioactive.", "The gap in r²SCAN is typically 20 to 30% too narrow, by our tests."], "values": {"formation_energy_eV_per_atom": -1.669, "energy_above_hull_meV_per_atom": 0, "cohesive_energy_eV_per_atom": 4.23, "band_gap_eV": 2.5, "gap_is_direct": false, "least_direct_gap_eV": 2.92, "density_g_per_cm3": 7.01, "volume_Å3_per_atom": 15.18, "magnetic_order": "none", "formation_energy_with_spin_orbit_eV_per_atom": -1.653, "band_gap_with_spin_orbit_eV": 2.51, "least_direct_gap_with_spin_orbit_eV": 2.92, "dimensions_of_bonding": 3, "is_polar": false, "nearest_neighbours_Å": {"Te–O": 1.83, "Ra–O": 2.92}, "neighbours": {"Ra": "10 O (2 at 2.92, 4 at 3.06 and 4 at 3.09 Å) [4 more O at 3.61 to 3.69 Å]", "Te1": "6 O (4 at 1.92 and 2 at 1.95 Å) [TeO₆ octahedron, angles 87 to 93°]", "Te2": "5 O (1 at 1.83 and 4 at 2.13 Å)", "O1": "1 Te at 1.83 Å and 2 Ra at 2.92 Å", "O2": "2 Te at 1.95 Å (143° apart)", "O3": "2 Te at 1.92 and 2.13 Å (122° apart) and 2 Ra at 3.06 and 3.09 Å"}, "lowest_mixture_of_other_formulas": [{"formula": "RaTeO4", "space_group": "Pbcn", "share_of_atoms": 0.556, "formation_energy_eV_per_atom": -1.898, "structure_is_by_analogy": true}, {"formula": "Te4O9", "space_group": "R-3", "share_of_atoms": 0.241, "formation_energy_eV_per_atom": -1.032, "structure_is_from": "the Materials Project"}, {"formula": "RaTe3O7", "space_group": "P2_1/c", "share_of_atoms": 0.204, "formation_energy_eV_per_atom": -1.55, "structure_is_by_analogy": true}], "energy_above_that_mixture_meV_per_atom": -50}, "structure": {"cell": {"a": 5.632, "b": 13.166, "c": 7.372}, "sites": [["Ra", "4c", 0, 0.2806, 0.25], ["Te", "4a", 0, 0, 0], ["Te", "4c", 0, 0.5832, 0.25], ["O", "4c", 0, 0.7221, 0.25], ["O", "4c", 0, 0.9525, 0.25], ["O", "16h", 0.2355, 0.1023, 0.0461]], "relaxed_in": "r²SCAN", "before_relaxation": {"source": "a guess, made by putting other elements into another crystal's structure, with its cell estimated from like compounds, by learned potentials and a fit to DFT's volumes", "space_group": "Cmcm", "cell": {"a": 5.682, "b": 13.153, "c": 7.456}, "sites": [["Ra", "4c", 0, 0.2813, 0.25], ["Te", "4a", 0, 0, 0], ["Te", "4c", 0, 0.5832, 0.25], ["O", "4c", 0, 0.7238, 0.25], ["O", "4c", 0, 0.9535, 0.25], ["O", "16h", 0.236, 0.1035, 0.0455]]}}, "notes_on_the_results": {"notes": ["Through its 10 O, Ra shares faces with 2 Te, edges with 4 Ra and 4 Te, and corners with 2 Ra and 4 Te. Through its 6 O, Te1 shares edges with 2 Ra, and corners with 4 Ra and 6 Te (Te–O–Te 122 to 143°). Through its 5 O, Te2 shares faces with 2 Ra, edges with 2 Ra, and corners with 4 Te (Te–O–Te 122°).", "The relaxed crystal is itself among the listed phases, one built by analogy with a form of BaTe₂O₆.", "No moments survive from a start with parallel spins.", "The band gap is indirect, from the zone-boundary point k = (0.5, 0.5, 0) to Γ. The least direct gap lies at Γ. Here k is in the reciprocal axes of the conventional cell."]}, "run_times": {"relaxation_and_ground_state": ["The learned potential PET-MAD, first guess at the structure, which DFT may not use (18 atoms): 15 s on 4 vCPUs (AMD EPYC).", "Our DFT code, r²SCAN single point, 3 runs (18 atoms): from 24 s (24 k-points) to 81 s (45 k-points, spin-polarised) on 4 vCPUs (Intel Xeon), summing to 2.7 min.", "Our DFT code, r²SCAN relaxation (18 atoms, 45 k-points, 6 steps): 26 s on 16 vCPUs (Intel Xeon).", "Our DFT code, r²SCAN single point with band energies (18 atoms, 45 k-points, bands at 67 k-points): 7 s on 16 vCPUs (AMD EPYC).", "Our DFT code, r²SCAN single point with band energies (18 atoms, 45 k-points, bands at 9 k-points): 29 s on 4 vCPUs (Intel Xeon).", "Our DFT code, r²SCAN+SOC single point with band energies (18 atoms, 24 k-points, bands at 11 k-points): 38 s on 16 vCPUs (Intel Xeon).", "Together these used 33 vCPU-minutes."]}}